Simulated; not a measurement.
{"formula": "ZrTe3O8", "space_group": "Ia-3", "property": "the electronic and static permittivities, Born charges and optical vibrations at Γ", "method": {"name": "the dielectric response, starting from the crystal as relaxed in B3LYP", "program": "our DFT code", "run_in": "B3LYP", "as_run": ["Our DFT code calculated the response to a field and the vibrations at Γ by perturbation theory in B3LYP, for the relaxed crystal. The force constants come from a coarser k-mesh than usual, and are corrected by the change that r²SCAN shows between the two."], "by_quantity": ["birefringence: B3LYP, of the electrons alone, at long wavelengths; in size", "refractive index: B3LYP, of the electrons alone, at long wavelengths"], "in_general": "Perturbation theory gives the electronic permittivity and, except in most magnets, the Born charges. Where it can't take the ground state's functional, another stands in. Harmonic vibrations give the ions' part. Against measurements, r²SCAN's electronic permittivity was typically 5% off (HSE06's 2%), at worst 31% high or 66% low, and the top frequency 3%. Across 120 crystals, r²SCAN's static permittivity was typically 4% off below 20, and 21% above. Our DFT code gives the electrons' response and force constants. A repeat uses VASP. Our own scripts take slopes where runs give only forces or Berry phases, impose symmetry and sum rules, find the modes, and apply Gonze and Lee's formulas."}, "notes": ["Our DFT code calculated the response to a field and the vibrations at Γ by perturbation theory in B3LYP, for the relaxed crystal. The force constants come from a coarser k-mesh than usual, and are corrected by the change that r²SCAN shows between the two."], "caution": "Some of these results are doubtful; see the notes after them.", "structure": {"cell": {"a": 11.662}, "sites": [["Zr", "8a", 0, 0, 0], ["Te", "24d", 0.1924, 0, 0.25], ["O", "16c", 0.164, 0.164, 0.164], ["O", "48e", 0.0614, 0.1424, 0.5907]], "relaxed_in": "B3LYP", "starting_structure": "a measured one from the Crystallography Open Database"}, "values": {"electronic_permittivity": 3.91, "static_permittivity": null, "refractive_index": 1.978, "birefringence": 0, "lowest_optical_vibration_at_Γ_in_cm⁻¹": -124, "highest_vibration_at_Γ_without_the_longitudinal_shift_in_cm⁻¹": 874, "highest_vibration_at_Γ_with_the_longitudinal_shift_in_cm⁻¹": 874}, "notes_on_the_results": {"notes": ["Electronic permittivity ε∞, with the ions held: 3.91. Well below the gap and above the vibrations, the mean gives a refractive index of 1.978.", "Born charges in e, as means over directions: Zr +6.02 (principal values +5.61, +5.61 and +6.83), Te +4.15 (principal values +2.49, +3.31 and +6.64), O1 −2.65 (principal values −3.51, −3.51 and −0.95), O2 −2.19 (principal values −4.00, −1.66 and −0.91).", "The static permittivity is too unsure to count as a result. A vibration at Γ is imaginary, at 124i cm⁻¹, so in B3LYP the crystal would distort, unless zero-point motion or heat holds it. The ions' response holds only at a minimum. Moving the atoms along the vibration at 124i cm⁻¹ would lower the space group to Iba2 or R3, or further, depending on how its components are combined. From the electrons and the real vibrations alone, the static permittivity would be 15.0.", "Optical vibrations at Γ, without the longitudinal shift, run from 124i to 874 cm⁻¹, and number 141. Other imaginary ones lie at 115i cm⁻¹. The lowest one's kinetic energy is 76% Te and 22% O, and the highest one's 94% O. With the field that a long polar wave brings, the polar vibrations reach 814 cm⁻¹ at most, so the highest frequency is still the 874 of one that isn't polar.", "By site, the lowest vibration's kinetic energy is 76% Te and 16% O1."], "on_the_method": {"caveats": ["The static permittivity is too unsure to count as a result. A vibration at Γ is imaginary, at 124i cm⁻¹, so in B3LYP the crystal would distort, unless zero-point motion or heat holds it.", "Other imaginary ones lie at 115i cm⁻¹."]}}, "run_times": {"this_calculation": ["Our DFT code, B3LYP DFPT Γ-point phonons with their ground state (48 atoms, 2×2×2 k-mesh): 60 min on 32 vCPUs (Intel Xeon).", "Our DFT code, r²SCAN DFPT Γ-point phonons with their ground state, 2 runs (48 atoms): 56 s (2×2×2 k-mesh) and 88 s (3×3×3 k-mesh) on 16 vCPUs.", "Our DFT code, B3LYP single point (48 atoms, 2×2×2 k-mesh): 27 s on 16 vCPUs (AMD EPYC).", "Our DFT code, B3LYP DFPT permittivity and Born charges with their ground state (48 atoms, 2×2×2 k-mesh): 13 min on 32 vCPUs (AMD EPYC).", "Together these used 40 vCPU-hours."]}}